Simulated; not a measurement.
{"formula": "Sr6Si2NH", "space_group": "P2_1/c", "property": "spin–orbit splittings at the band edges", "method": {"name": "r²SCAN with spin–orbit coupling", "program": "dft", "known_error": "In our tests on 11 semiconductors with no atom heavier than tellurium, r²SCAN's split-off energies were typically 5% under the measured ones (in Carrier and Wei, arXiv:cond-mat/0403409), while its gaps are usually too narrow, and its spin splittings have had only one test against measurement (Sakano et al., arXiv:1205.3005)."}, "notes": ["The bands, and so the gap, were made self-consistent with spin–orbit coupling, with no atom moved.", "The crystal has an inversion, which with time reversal keeps every level twofold, so no band's spins are split."], "caution": "The crystal's structure or ground state is in some doubt; see the notes after the results.", "structure": {"cell": {"a": 7.201, "b": 7.341, "c": 12.509, "beta": 125.03}, "sites": [["Sr", "4e", 0.1656, 0.016, 0.2406], ["Sr", "4e", 0.2366, 0.7183, 0.0391], ["Sr", "4e", 0.3213, 0.199, 0.0397], ["Si", "4e", 0.2607, 0.0437, 0.7496], ["N", "2a", 0, 0, 0], ["H", "2d", 0.5, 0, 0.5]], "relaxed_in": "r²SCAN+rVV10", "starting_structure": "a guess, made by putting other elements into another crystal's structure, and relaxing or resizing it with learned potentials"}, "values": {"r²SCAN_gap_without_the_coupling_eV": 1.04, "r²SCAN_gap_with_the_coupling_eV": 1.04, "valence_top_at": "Γ", "conduction_bottom_at": "Γ", "valence_spin_splitting_meV": 0, "valence_spin_splitting_coefficient_α_eV_Å": 0, "conduction_spin_splitting_meV": 0, "conduction_spin_splitting_coefficient_α_eV_Å": 0}, "ground_state": {"method": "r²SCAN+rVV10", "program": "dft", "energy_above_hull_meV_per_atom": 0, "magnetic_order": "none"}, "notes_on_the_results": {"notes": ["Without the coupling, neither edge is a threefold level that lies clear of the other bands, so no split-off energy is given.", "The remaining notes are on the crystal's structure and ground state.", "At its size, the gap in r²SCAN+rVV10 is typically 20 to 40% too narrow, by our tests, and can be under half the real one."]}, "run_times": {"this_property": ["r²SCAN single point (20 atoms, 24 k-points): 17 s on 4 vCPUs (Intel Xeon).", "r²SCAN single point (20 atoms, 72 k-points): 10 s on 16 vCPUs (Intel Xeon).", "r²SCAN single point with band energies (20 atoms, 24 k-points, bands at 53 k-points): 15 s on 16 vCPUs (Intel Xeon).", "r²SCAN single point with band energies (20 atoms, 24 k-points, bands at 5 k-points): 20 s on 4 vCPUs (Intel Xeon).", "r²SCAN+SOC single point with band energies (20 atoms, 24 k-points, with a search for the band edges over many further k-points): 33 s on 16 vCPUs (Intel Xeon).", "Together these used 18 vCPU-minutes."]}}